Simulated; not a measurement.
{"formula": "BaIn2Sn8", "space_group": "C2/m", "property": "Mössbauer parameters", "of": {"nucleus": "119Sn"}, "method": {"name": "r²SCAN", "program": "dft", "known_error": "In our tests its isomer shifts missed 27 measured ones by 0.12 mm/s on average, and its splittings were typically a quarter off, and too large for tin(II)."}, "notes": ["The parameters are for atoms at rest. Velocities are for the γ ray of 23.87 keV. The splitting has the sign of eQVzz, for the excited level's tabulated quadrupole moment Q of −132 mb (Stone, IAEA, INDC(NDS)-0833, 2021). A site's number counts its element's sites in the structure's order.", "The isomer shift is against CaSnO₃ or SnO₂, from the density at the nucleus by a straight line that is fitted to the measured shifts of 27 sites. How well it ranks similar crystals hasn't been tested.", "Spin–orbit coupling is left out, which can move the gradients at and beside In and Sn. In our tests it moved some heavy elements' by next to nothing, and Bi's in Bi₂Se₃ by over half.", "The remaining notes are on the crystal's structure and ground state.", "r²SCAN puts grey tin, the reference for Sn, about 0.1 eV per atom too far below white tin, the metal (against the real difference in Mehl et al., arXiv:2010.07168). So a metal's formation energy can be about 0.1 eV too high for each Sn atom, as our fit to measured intermetallics also finds, with a wide scatter. That changes its energy above the hull only where elemental Sn is a competing phase."], "caution": "The crystal's structure or ground state is in some doubt; see the notes after the results.", "values": {"sites": {"Sn1": {"isomer_shift_mm_per_s": 2.63, "quadrupole_splitting_mm_per_s": 0.57, "Vzz_1e21_V_per_m2": -6.55, "asymmetry": 0.55, "Vzz_axis": "at 45° to its shortest bond (to Sn)"}, "Sn2": {"isomer_shift_mm_per_s": 2.38, "quadrupole_splitting_mm_per_s": 0.59, "Vzz_1e21_V_per_m2": -6.96, "asymmetry": 0.31, "Vzz_axis": "along b"}, "Sn3": {"isomer_shift_mm_per_s": 2.61, "quadrupole_splitting_mm_per_s": -0.74, "Vzz_1e21_V_per_m2": 8.24, "asymmetry": 0.72, "Vzz_axis": "at 33° to its shortest bond (to Sn)"}}, "mean_isomer_shift_mm_per_s": 2.56}, "structure": {"cell": {"a": 8.247, "b": 7.07, "c": 11.622, "beta": 98.29}, "sites": [["Ba", "2a", 0, 0, 0], ["In", "4i", 0.3726, 0, 0.5812], ["Sn", "4i", 0.0892, 0, 0.3753], ["Sn", "4i", 0.4466, 0, 0.8741], ["Sn", "8j", 0.1796, 0.2591, 0.7525]], "relaxed_in": "r²SCAN", "starting_structure": "a calculated one from the Alexandria database"}, "ground_state": {"method": "r²SCAN", "program": "dft", "energy_above_hull_meV_per_atom": 142, "magnetic_order": "none"}, "notes_on_the_results": {"notes": ["By Löwdin's projections, Sn1's valence shell holds 1.56 s and 2.41 p electrons, of which the p orbital along the axis of Vzz holds 0.87 electrons, and the two across it 0.77 each on average; Sn2's valence shell holds 1.48 s and 2.60 p electrons, of which the p orbital along the axis of Vzz holds 0.93 electrons, and the two across it 0.83 each on average; Sn3's valence shell holds 1.56 s and 2.45 p electrons, of which the p orbital along the axis of Vzz holds 0.73 electrons, and the two across it 0.86 each on average. These counts move charge from anions to cations, so they compare only between sites with like neighbours, and to about 0.03 electron. In our tests an imbalance of under 0.2 electron followed the gradient poorly. In a few test crystals an s electron was worth about +3.6 mm/s of shift, and a p electron −0.4.", "The remaining notes are on the crystal's structure and ground state.", "The crystal's relaxation moved far from the starting structure."]}, "run_times": {"this_property": ["r²SCAN single point with electric field gradients, 2 runs (11 atoms): 14 s (300 k-points) and 25 s (576 k-points) on 16 vCPUs (AMD EPYC).", "r²SCAN single point (11 atoms, 300 k-points): 18 s on 16 vCPUs (AMD EPYC).", "Together these used 15 vCPU-minutes."]}}